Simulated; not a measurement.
{"formula": "Rb3Sc2CrS6", "space_group": "C2/m", "property": "magnetic ordering temperature, exchange couplings and magnons", "method": {"name": "r²SCAN fit to collinear orders' energies, with a classical Monte Carlo", "program": "The DFT code and UppASD 6.0.2", "known_error": "On insulators in our tests, it came within a quarter of the measured ordering temperature for 8 of 17, and was mostly too high."}, "notes": ["These values belong to the calculated collinear order, which may well not be the real one, and another order would have others.", "The couplings are from the energies of collinear orders, with the relaxed crystal held. 10 runs were made, in cells of up to 24 atoms. The k-meshes have 18 to 24 points.", "The model leaves out anisotropy, which can hold a collinear order against a small gain.", "The Curie–Weiss temperature is much rougher than an ordering temperature, and can have the wrong sign where couplings compete.", "A coupling's neighbours are the number of such pairs that an atom of its first site has, on average.", "With the same couplings, quantum spins S would have mean-field and Curie–Weiss temperatures (S + 1)/S times as large as these classical ones.", "For Cr, Mn, Fe and Ni, r²SCAN's couplings are about 1.2 to 2.2 times too strong (judging by Alaei et al., arXiv:2504.15764). Classical spins order too low, which partly hides that in the temperature.", "The remaining notes are on the crystal's structure and ground state.", "r²SCAN can choose the wrong magnetic order, or give one to a crystal that really has none."], "caution": "Some of these results are doubtful; see the notes after them.", "structure": {"cell": {"a": 6.559, "b": 11.363, "c": 7.861, "beta": 106.19}, "sites": [["Rb", "2a", 0, 0, 0], ["Rb", "4g", 0, 0.33, 0], ["Sc", "4h", 0, 0.1664, 0.5], ["Cr", "2d", 0, 0.5, 0.5], ["S", "4i", 0.2404, 0, 0.6803], ["S", "8j", 0.2196, 0.3401, 0.6788]], "relaxed_in": "r²SCAN", "starting_structure": "a calculated one from the Alexandria database"}, "values": {"curie_temperature_K": null, "mean_field_temperature_K": null, "curie_weiss_temperature_K": 7.8, "model_keeps_the_order": false, "magnon_bandwidth_meV": null, "mean_spins_with_what_they_induce_μB": {"Cr": 3.0}, "chief_couplings": [{"pair": "Cr–Cr", "distance_Å": 6.56, "neighbours": 2, "J_meV": 0.39}, {"pair": "Cr–Cr", "distance_Å": 6.56, "neighbours": 4, "J_meV": 0.34}, {"pair": "Cr–Cr", "distance_Å": 8.72, "neighbours": 2, "J_meV": -0.06}]}, "ground_state": {"method": "r²SCAN", "program": "dft", "energy_above_hull_meV_per_atom": 20, "magnetic_order": "ferromagnetic", "kind_of_order_is_decided_in_this_method": false}, "notes_on_the_results": {"notes": ["They are fitted to E = −Σ J e·e over pairs of unit vectors, so a positive J favours parallel spins. There are 4 couplings, out to 8.7 Å, which take in those of longer bonds. Of the couplings, 1 is too small to tell from none, and taken as none. The fit misses the energies by 0.04 meV per spin, where those energies span 1.6 meV per spin. So large a misfit could hide weak couplings that matter, so the results are rough. One of the orders lies 0.15 meV per spin below the calculated order.", "All of one atom's couplings add up to: Cr +2.02 meV.", "Cooled in UppASD, the model ends in another collinear order, 0.13 meV per spin below this order. That gain is 11.1% of the cooled state's energy. In that state the Cr–Cr pairs at 8.72 Å that are parallel in this order have a mean cosine of −1.00.", "In a classical Monte Carlo (UppASD) the cooled state orders at 5.8 K, against 8.8 K in mean field. Since that state isn't the collinear order that was calculated, neither of its temperatures is given as a value.", "The remaining notes are on the crystal's structure and ground state.", "The magnetic order is undecided, since the lowest states are too close to rank with confidence.", "The gap depends on the order: in r²SCAN and on the same k-points, another state, with opposed spins and no net moment, has a gap that is 0.06 eV wider.", "Without a U, the gap in r²SCAN of a compound with moments on an open d shell can be several times too narrow."]}, "run_times": {"this_property": ["r²SCAN single point, 10 runs (24 atoms, spin-polarised): from 9 s (18 k-points) to 21 s (24 k-points) on 16 vCPUs (Intel Xeon), summing to 2.5 min.", "UppASD, classical Heisenberg Monte Carlo temperature scan with the model's ground state (1 spin and 4 couplings per cell, supercells of some thousands of spins): 32 s on 16 vCPUs (AMD EPYC).", "Together these used 48 vCPU-minutes."]}}